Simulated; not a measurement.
{"formula": "TiZn2", "space_group": "P6_3/mmc", "property": "electric field gradients and quadrupole couplings", "method": {"name": "r²SCAN", "program": "dft", "known_error": "In our tests on 74 crystals, none a known magnet or with a U, 83 quadrupole couplings lay typically 10% from the measured ones, but small ones can be far off, and in four salts with nearly degenerate d orbitals Fe's Mössbauer splittings were mostly 1.6 to 3 times too large."}, "notes": ["The gradients are for atoms at rest. Vzz is the tensor's principal value of largest size. A coupling is the size of eQVzz/h, for the isotope's tabulated quadrupole moment Q (Stone, IAEA, INDC(NDS)-0833, 2021). A site's number counts its element's sites in the structure's order.", "The gradients are those of the magnetic state, whose order, uneven filling of the orbitals or slight distortion can give a site a gradient or an asymmetry that the structure's symmetry forbids. Where it makes a site's atoms differ, the largest is given. An NQR line leaves out the hyperfine field of that order, which would split it.", "The remaining notes are on the crystal's structure and ground state.", "r²SCAN can give a metal moments that are too large, or that the real one lacks, and can choose the wrong order."], "caution": "Some of these results are doubtful; see the notes after them.", "values": {"sites": {"Ti": {"Vzz_1e21_V_per_m2": -0.14, "asymmetry": 0.0, "isotope": "49Ti", "quadrupole_coupling_size_MHz": 0.846, "highest_NQR_line_MHz": 0.181}, "Zn1": {"Vzz_1e21_V_per_m2": 1.6, "asymmetry": 0.0, "Vzz_axis": "along c", "isotope": "67Zn", "quadrupole_coupling_size_MHz": 4.73, "highest_NQR_line_MHz": 1.42}, "Zn2": {"Vzz_1e21_V_per_m2": 2.03, "asymmetry": 0.39, "Vzz_axis": "at right angles to c", "isotope": "67Zn", "quadrupole_coupling_size_MHz": 6.0, "highest_NQR_line_MHz": 1.75}}}, "structure": {"cell": {"a": 5.021, "c": 8.109}, "sites": [["Ti", "4f", "1/3", "2/3", 0.0653], ["Zn", "2a", 0, 0, 0], ["Zn", "6h", 0.8287, 0.6574, 0.25]], "relaxed_in": "r²SCAN", "starting_structure": "a measured one from the Crystallography Open Database"}, "ground_state": {"method": "r²SCAN", "program": "dft", "energy_above_hull_meV_per_atom": 0, "magnetic_order": "ferromagnetic"}, "notes_on_the_results": {"notes": ["At Ti, a coarser mesh of k-points may change the gradient by up to a quarter, or by 0.04 × 10²¹ V/m² where it is small."]}, "run_times": {"this_property": ["r²SCAN single point with electric field gradients, 2 runs (12 atoms, spin-polarised): 16 s (600 k-points) and 26 s (1,352 k-points) on 16 vCPUs (AMD EPYC)."]}}